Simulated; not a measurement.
{"formula": "IrO3", "space_group": "R-3c", "property": "Mössbauer parameters", "of": {"nucleus": "193Ir"}, "method": {"name": "r²SCAN", "program": "dft", "known_error": "These runs use's own PAW data, which differ from the ground state's."}, "notes": ["Spin–orbit coupling is left out, which can move the gradients at and beside Ir. In our tests it moved some heavy elements' by next to nothing, and Bi's in Bi₂Se₃ by over half."], "values": {"sites": {"Ir": {"isomer_shift_mm_per_s": 0.58, "quadrupole_splitting_mm_per_s": 1.89, "Vzz_1e21_V_per_m2": 12.3, "asymmetry": 0, "Vzz_axis": "along c"}}}, "structure": {"cell": {"a": 4.809, "c": 12.752}, "sites": [["Ir", "6b", 0, 0, 0], ["O", "18e", 0.3435, 0, 0.25]], "relaxed_in": "r²SCAN", "starting_structure": "a calculated one from the Open Quantum Materials Database"}, "ground_state": {"method": "r²SCAN", "program": "dft", "energy_above_hull_meV_per_atom": 110, "magnetic_order": "none"}, "notes_on_the_results": {"notes": ["The parameters are for atoms at rest. Velocities are for the γ ray of 73 keV. The splitting has the sign of eQVzz, for the ground level's tabulated quadrupole moment Q of +751 mb (Stone, IAEA, INDC(NDS)-0833, 2021).", "By Löwdin's projections in the DFT code, Ir's d orbitals hold 6.63 electrons, and dxy + dx²−y² − (dxz + dyz)/2 − dz² is +0.09, with z along the axis of Vzz. These counts move charge from anions to cations, so they compare only between sites with like neighbours, and to about 0.03 electron. A positive imbalance makes Vzz more positive, but uneven p orbitals, which aren't counted, often outweigh it.", "The isomer shift is against Ir metal, from the density at the nucleus by a straight line that is fitted to the measured shifts of 7 sites. So few sites make the known error itself unsure, and five of them are complex ions, which we calculated in salts of our own choice."]}, "run_times": {"this_property": ["r²SCAN single point with electric field gradients (8 atoms, 17×17×17 k-mesh): 46 s on 4 vCPUs (Intel Xeon).", "r²SCAN single point with electric field gradients on a coarser k-mesh as a check (8 atoms, 13×13×13 k-mesh): 16 s on 4 vCPUs (Intel Xeon).", "r²SCAN single point (8 atoms, 10×10×10 k-mesh): 9 s on 4 vCPUs (AMD EPYC).", "Together these used 4.7 vCPU-minutes."]}}